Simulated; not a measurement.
{"formula": "MgNiBi", "space_group": "F-43m", "property": "phonon-limited electrical resistivity", "method": {"name": "Harmonic phonons and their coupling to the electrons by linear response in PBEsol, with spin–orbit coupling, and then the Boltzmann equation, whose result our own script scales to the converged plasma energy", "program": "dft", "known_error": "In our tests on 16 heavy metals it gave 0.6 to 1.3 times the measured resistivities, and typically 0.85 times."}, "notes": ["The mesh of phonons stands for a supercell 13 Å wide. The electrons' smearing of 0.4 eV, with which the phonons were calculated, can hide a weak charge-density wave. For the sums over the Fermi surface, the phonons and their coupling were interpolated onto a much denser mesh.", "The wire is a square one along an edge of the cubic cell, whose walls scatter every electron diffusely. Wires in other directions may differ: in our two tests on cubic metals, they gave up to 7% more in NiAl, and about twice as much in ReO₃.", "In our tests on 19 superconductors, which were without spin–orbit coupling, λ in PBEsol missed the value inferred from experiment by a factor of 1.4 on average.", "It's in PBEsol since we don't run r²SCAN's linear response with spin–orbit coupling."], "caution": "Some of these results are doubtful; see the notes after them.", "structure": {"cell": {"a": 6.2}, "sites": [["Mg", "4a", 0, 0, 0], ["Ni", "4c", 0.25, 0.25, 0.25], ["Bi", "4b", 0.5, 0.5, 0.5]], "relaxed_in": "r²SCAN", "starting_structure": "a calculated one from the Materials Project"}, "values": {"resistivity_300K_microohm_cm": 12, "resistivity_rise_300K_percent_per_K": 0.36, "resistivity_77K_microohm_cm": 2.1, "resistivity_of_8nm_wire_along_best_of_three_axes_300K_microohm_cm": 23, "current_weighted_mean_free_path_300K_nm": 11, "drude_lifetime_300K_fs": 16, "electronic_thermal_conductivity_by_wiedemann_franz_300K_W_per_m_K": 60, "plasma_energy_eV": 5.0, "root_mean_square_fermi_speed_1e6_m_per_s": 0.63, "states_of_both_spins_at_fermi_level_per_eV_per_atom": 0.47, "electron_phonon_coupling_lambda": 0.27, "transport_electron_phonon_coupling": 0.26, "phonon_energy_below_which_half_of_the_transport_coupling_lies_meV": 17, "phonon_energy_below_which_half_of_the_resistivity_at_77K_lies_meV": 11}, "ground_state": {"method": "r²SCAN", "program": "dft", "energy_above_hull_meV_per_atom": 0, "magnetic_order": "none"}, "notes_on_the_results": {"notes": ["The values aren't for the structure given, but for the one to which it relaxes again in PBEsol without spin–orbit coupling, where its volume is 1.0% smaller.", "In μΩ cm, the resistivity is 1207 times the transport coupling, λ_tr, over the square of the plasma energy in eV, times 0.96 for how fully 300 K excites the phonons, and times 1.00 for the rest: the current favours the states that scatter least, and the bands change within kT of the Fermi level. The rise with temperature and the value at 77 K are by Ziman's formula, which at 77 K lay 10 to 80% above the full Boltzmann equation in our tests.", "The mean free path isn't scaled to the converged plasma energy, and its convergence with the mesh for the Fermi surface wasn't checked. With an eighth of the points on the mesh for the Fermi surface, the resistivity comes out 2% lower, and the wire's differs by 1%. The full mesh's density of states is within 3% of the converged one. The phonons' own mesh wasn't refined. The phonons were calculated directly at none of the wavevectors that would double the primitive cell, so an instability there could be missed."]}, "run_times": {"this_property": ["PBEsol single point (3 atoms, 6×6×6 k-mesh): 3 s on 4 vCPUs (Intel Xeon).", "PBEsol relaxation, 2 runs (3 atoms): 9 s (9×9×9 k-mesh, 5 steps) and 9 s (15×15×15 k-mesh, 4 steps) on 4 vCPUs (Intel Xeon).", "PBEsol+SOC DFPT electron–phonon coupling with its ground state, Boltzmann resistivity and Eliashberg equations (3 atoms, 9×9×9 k-mesh, 3×3×3 q-mesh, 22×22×22 fine k- and q-mesh): 11 min on 60 vCPUs (Intel Xeon).", "Together these used 11 vCPU-hours."]}}